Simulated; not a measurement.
{"formula": "Hf3NiPd3As4", "space_group": "Pm", "property": "Bader charges", "method": {"name": "r²SCAN, with Bader's analysis of the density", "program": "our DFT code", "known_error": "In our tests on over 100 crystals, our DFT code's and VASP's mean charges of an element differed by 0.01 e in the median, and by about 0.3 e at most, in perchlorates, where our DFT code's match a calculation with all the electrons."}, "notes": ["Sites are numbered by element in the order of the structure's list, and are given only where an element's atoms differ by 0.05 e or more.", "A Bader charge is not an oxidation state: in a salt it's usually smaller, and in an alloy it also counts how the atoms share the space.", "Our own script averages the atoms' charges, and gives any maximum of the density on a bond between two like atoms of a non-metal or metalloid to those atoms.", "Electrons between the atoms, as in an electride, count as an atom's unless the density has a maximum there.", "The values leave out spin–orbit coupling."], "structure": {"cell": {"a": 6.555, "b": 3.865, "c": 7.588, "beta": 89.95}, "sites": [["Hf", "1a", 0, 0, 0], ["Hf", "1a", 0.4948, 0, 0.1273], ["Hf", "1b", 0.575, 0.5, 0.5077], ["Ni", "1b", 0.6666, 0.5, 0.8751], ["Pd", "1a", 0.4121, 0, 0.757], ["Pd", "1a", 0.8849, 0, 0.3851], ["Pd", "1b", 0.1843, 0.5, 0.2586], ["As", "1a", 0.2883, 0, 0.4465], ["As", "1a", 0.8027, 0, 0.7053], ["As", "1b", 0.2776, 0.5, 0.9331], ["As", "1b", 0.779, 0.5, 0.1776]], "relaxed_in": "r²SCAN", "starting_structure": "a calculated one from the Open Quantum Materials Database"}, "values": {"mean_charges_e": {"Hf": 1.73, "Ni": -0.17, "Pd": -0.48, "As": -0.89}, "charges_of_unlike_sites_e": {"Hf1": 1.7, "Hf2": 1.69, "Hf3": 1.79, "Pd1": -0.49, "Pd2": -0.43, "Pd3": -0.52, "As1": -0.78, "As2": -0.71, "As3": -0.9, "As4": -1.17}, "mean_basin_volumes_Å3": {"Hf": 13.7, "Ni": 13.0, "Pd": 18.2, "As": 20.9}}, "ground_state": {"method": "r²SCAN", "program": "our DFT code", "energy_above_hull_meV_per_atom": 13, "magnetic_order": "none"}, "run_times": {"this_property": ["Our DFT code, r²SCAN single point with Bader charges (11 atoms, 448 k-points): 44 s on 16 vCPUs (AMD EPYC)."]}}